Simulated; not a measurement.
{"formula": "Y5Ir4Si10", "space_group": "P4/mbm", "property": "orbital make-up of the electronic states", "method": {"name": "r²SCAN, with Löwdin's projections of the states", "program": "our DFT code", "known_error": "In our tests on 61 crystals, our DFT code and VASP agreed within 0.05 eV on a centre and 1 point on a share nine times in ten, but another choice of orbitals often changes a share by 10 to 60% of itself, and typically moves a centre by 0.1 eV, or by 0.3 for an early metal's d and 0.7 for a metal's p."}, "notes": ["Our DFT code projects the states on free atoms' orbitals, made orthogonal by Löwdin's method, and our own script averages over energy, so counts and shares are approximate.", "A shell's centre is the mean energy of the middle 80% of its filled states, over all its element's atoms, and its marks are the means around their 10% and 90% points. Its count includes its share of the bonds, so a formally empty shell has one too.", "Energies are from the Fermi level, and states are counted down to −12 eV, or −17 for Y 4d and Si 3p. A shell may have gaps between its marks, so its centre is a mean and needn't be a level. Weight in a distant band can pull a mark far out, and the centre too.", "Densities of states are of both spins, and are converged to about 5%, except beside narrow peaks and in dips. Those at the Fermi level are averaged over about 0.1 eV, so beside a steep edge they take in its tail.", "The rest of the states lies in shells that aren't named, such as most elements' outer s, or in no orbital, as between the atoms. Most metals' empty p shells aren't projected on, so their neighbours' counts and shares take in part of that weight.", "The d shell of Y is wide enough to take in part of the neighbours' states, so its weight in the filled states and at the Fermi level can be too high.", "These states are calculated without spin–orbit coupling, which would split Ir 5d."], "values": {"filled_shells": {"Y 4d": {"electrons_per_atom": 2.2, "centre_eV": -2.98, "lower_mark_eV": -8.3, "upper_mark_eV": -0.5}, "Ir 5d": {"electrons_per_atom": 8.1, "centre_eV": -3.57, "lower_mark_eV": -5.8, "upper_mark_eV": -1.4}, "Si 3p": {"electrons_per_atom": 2.8, "centre_eV": -3.51, "lower_mark_eV": -7.2, "upper_mark_eV": -0.9}}, "states_at_the_fermi_level_per_eV_per_atom": 0.36, "mean_states_per_eV_per_atom_in_ranges_from_the_fermi_level": {"−1.5 to 0 eV": 0.51, "−0.3 to 0 eV": 0.4, "0 to 0.3 eV": 0.34, "0 to 1.5 eV": 0.26}, "shares_at_the_fermi_level_percent": {"Si 3p": 35, "Y 4d": 34, "Ir 5d": 19, "the rest": 12}, "states_at_the_fermi_level_per_eV_per_atom_of_its_element": {"Y 4d": 0.46, "Ir 5d": 0.33, "Si 3p": 0.23}}, "structure": {"cell": {"a": 12.61, "c": 4.264}, "sites": [["Y", "2a", 0, 0, 0], ["Y", "4h", 0.1144, 0.6144, 0.5], ["Y", "4h", 0.3248, 0.8248, 0.5], ["Ir", "8i", 0.02, 0.2442, 0], ["Si", "4g", 0.4333, 0.9333, 0], ["Si", "8i", 0.1637, 0.7986, 0], ["Si", "8j", 0.0021, 0.1576, 0.5]], "relaxed_in": "r²SCAN", "starting_structure": "a calculated one from the Materials Project"}, "ground_state": {"method": "r²SCAN", "program": "our DFT code", "energy_above_hull_meV_per_atom": 26, "magnetic_order": "none"}, "notes_on_the_results": {"notes": ["Within 1.5 eV of the Fermi level the density of states, per eV and atom and averaged over about 0.1 eV, is highest (0.76) at the lower end of that range. Within 1.5 eV of the Fermi level it is lowest (0.15) at +0.85 eV."]}, "run_times": {"this_property": ["Our DFT code, r²SCAN single point with density of states (38 atoms, 72 k-points, 576-point k-mesh for the density of states): 1.8 min on 16 vCPUs (AMD EPYC)."]}}